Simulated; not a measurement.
{"formula": "Nb2NiRuSn2", "space_group": "I-42d", "property": "point defect", "of": {"defect": "Nb vacancy"}, "method": {"name": "HSE06 supercell at one k-point, with the atoms held where r²SCAN left them after a search in PBEsol, and corrected for its size", "program": "VASP 6.6.1, with our DFT code for the band gap and the permittivities, and pydefect 0.10.1 for the correction"}, "notes": ["Charges from +3 to −3 were calculated, in a supercell of 60 atoms whose images lie 11.4 Å apart. There, at one mean-value k-point, away from Γ, VASP relaxed 18 defect structures with PBEsol, and then, with r²SCAN, the best at each charge that the defect held. A relaxation stops, often at its first step in the second functional, once it is predicted to gain under 4 meV more in the first or 8 meV in the second, and that gain is counted. One that runs out of steps may have up to 50 meV left. The size correction (after Kumagai and Oba) uses a static permittivity of 35 to 36 by axis.", "The remaining notes are on the crystal's structure and ground state.", "In an intermetallic compound, boride, carbide or silicide of a transition metal, the gap in r²SCAN can be too wide as well as too narrow."], "caution": "Some of these results are doubtful; see the notes after them.", "structure": {"cell": {"a": 6.085, "c": 12.134}, "sites": [["Nb", "8d", 0.2532, 0.25, 0.125], ["Ni", "4a", 0, 0, 0], ["Ru", "4b", 0, 0, 0.5], ["Sn", "8d", 0.7626, 0.25, 0.125]], "relaxed_in": "r²SCAN", "starting_structure": "a calculated one from the Open Quantum Materials Database"}, "values": {"host_band_gap_eV": 0.57, "stable_charges": null, "transition_levels": [{"charges": "0/-2", "above_valence_band_eV": null, "below_conduction_band_eV": null}, {"charges": "-2/-3", "above_valence_band_eV": null, "below_conduction_band_eV": null}]}, "ground_state": {"method": "r²SCAN", "program": "our DFT code", "energy_above_hull_meV_per_atom": 0, "magnetic_order": "none"}, "notes_on_the_results": {"notes": ["VASP then ran HSE06 on five of the defect's structures and on the perfect cell, with the atoms held. Those are the states that were stable in r²SCAN or might become so, and the hybrid hasn't tested any other charge. The valence-band top is the perfect cell's highest level, moved by r²SCAN's step from its k-point to the true top, and the gap of 0.6 eV is HSE06's by our DFT code. These values leave out spin–orbit coupling, which hardly changes the ground state's gap.", "The study in r²SCAN has these doubts. A separate search, for the crystal's doping limits, found this defect lower, with a formation energy at the valence-band top of 3.18 eV at a charge of −1. So which charges are stable isn't settled, nor is any level or energy that this undercuts. The charge +1 would be stable if its energy weren't taken to move with the valence-band top from r²SCAN to HSE06. In our runs HSE06 gave about two thirds of such defects a positive charge, so any level near that band may be wrong, and +1 may be stable. The hybrid ran only on its structures, so a level beside a charge of 0, −1 and −2 isn't settled here either.", "A carrier that is widely spread in r²SCAN isn't shown to be localised in the hybrid. In so small a cell its exchange with itself and the size correction then make its level too deep, so that isn't settled. In our tests such acceptors came out 0.15 to 0.35 eV deeper than measured.", "A charge of +1 isn't counted, since its last carriers may belong to the host, and stay near the defect only in so small a cell. But it may be a real state of the defect.", "As the Fermi level rises through the gap, the defect's charge seems to go from +1 to 0, then −2, then −3. (+1/0) isn't settled, and came out 0.12 eV above the valence-band top and 0.45 eV below the conduction-band bottom. (0/−2) isn't settled, and came out 0.28 eV above the valence-band top and 0.29 eV below the conduction-band bottom. It takes more than one electron at once, but there the charge −1 lies 0.05 eV higher, so near that a negative U isn't shown. (−2/−3) isn't settled, and came out 0.45 eV above the valence-band top and 0.12 eV below the conduction-band bottom.", "Counting from the valence-band top, the study from r²SCAN's energies, in the same gap, has (0/−2) at 0.24 eV. Not all of that study's levels are settled.", "At a charge of +1, its 2 nearest Ru (at first 2.62 Å away) move about 0.1 Å inwards, its 2 nearest Ni (at first 2.64 Å away) move by under 0.05 Å on average, and its 6 nearest Sn (at first 2.99 to 3.10 Å away) move by under 0.05 Å on average. At a charge of 0, with one unpaired electron and 39% of the atoms' spin on two Ni and one Ru, its 2 nearest Ru (at first 2.62 Å away) move about 0.1 Å inwards, its 2 nearest Ni (at first 2.64 Å away) move about 0.05 Å outwards, and its 6 nearest Sn (at first 2.99 to 3.10 Å away) move by under 0.05 Å on average. At a charge of −2, with one unpaired electron and 35% of the atoms' spin on two Ru and one Ni, its 2 nearest Ru (at first 2.62 Å away) move by under 0.05 Å on average, its 2 nearest Ni (at first 2.64 Å away) move about 0.15 Å outwards, and its 6 nearest Sn (at first 2.99 to 3.10 Å away) move about 0.05 Å inwards. At a charge of −3, its 2 nearest Ru (at first 2.62 Å away) move about 0.05 Å outwards, its 2 nearest Ni (at first 2.64 Å away) move about 0.2 Å outwards, and its 6 nearest Sn (at first 2.99 to 3.10 Å away) move about 0.05 Å inwards.", "This method has missed carriers that trap themselves on low-spin Co in its oxides, so it may miss one on Ni and Ru here, and a level near a band edge may in truth be deeper. That near the conduction-band bottom, and at so high a charge, (0/−2) and (−2/−3) may not lie in the gap at all, given the error of the correction for the cell's size."], "on_the_method": {"known_error": "This sort of defect wasn't checked systematically, but donors' levels deeper than 0.1 eV were 0.3 eV from measured ones on average, and anion vacancies' 0.5 eV."}}, "run_times": {"this_property": ["Our DFT code, r²SCAN single point (12 atoms, 75 k-points): 10 s on 4 vCPUs (AMD EPYC).", "Our DFT code, HSE06 single point with band energies (12 atoms, 75 k-points, bands at 5 k-points): 2.4 min on 16 vCPUs (AMD EPYC).", "Our DFT code, r²SCAN single point with band energies (12 atoms, 75 k-points, bands at 4 k-points): 8 s on 4 vCPUs (AMD EPYC).", "Our DFT code, r²SCAN DFPT Γ-point phonons, permittivity and Born charges with their ground state (12 atoms, 200 k-points, further k-points of its own for the field's response): 2.6 min on 16 vCPUs (AMD EPYC).", "pydefect, finite-size charge corrections, 26 runs: 2 to 3 s each on 4 vCPUs, summing to 55 s.", "Its runs, timed or not, include those on the perfect crystal, and the semilocal search for the defect's structures."]}}